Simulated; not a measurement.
{"property": "binding energies and charge levels of a defect pair", "host": "4H-SiC", "formula": "SiC", "space_group": "P6_3mc", "defect": "Ge on a site of Si next to an interstitial H", "symbol": "Ge_Si–H_i", "method": "The defects' values and the gaps are calculated by DFT, and not measured. The main ones are the hybrid HSE06's, with r²SCAN's beside them where those were obtained. The program is the DFT code, a plane-wave PAW code, at 420 eV, with one mean-value k-point in each supercell. In every functional the cell is held at r²SCAN's lattice, and the host's sites and the distances between them are r²SCAN's. At each charge r²SCAN relaxed many starts in the small cell (sites, bonds made or broken, spins and random moves), and the best of those in the main cell. HSE06 then relaxed the best few at the charges that might be stable, with further starts where a carrier might settle on one atom. In the main cell the lowest states' energies add r²SCAN's change from that k-point to a 2×2×2 mesh. Charged cells have Kumagai and Oba's correction (Phys. Rev. B 89, 195205), by our own code, with the static permittivity. Band edges are the perfect crystal's in the same functional, a hybrid's from a coarse mesh plus r²SCAN's change to a fine one, and they aren't shifted to the measured gap. As a check of the size, r²SCAN's lowest structures were relaxed again in the large cell. There is no spin–orbit coupling, dispersion term or vibrational energy. Each run's spin is collinear and fixed. Open shells with no net spin were tried only on dangling bonds in a covalent crystal, or where some moments had turned over by themselves. Holes on separate anions were mostly tried only with parallel spins, so their net spin is undecided.", "known_error": "Against 60 measured levels of pairs, most of them in Si and none a deep one in an oxide, this method's HSE06 missed by 0.09 eV on average and by at most 0.42, so close levels or spins may be in the wrong order, and 14 of the 60 came out metastable or at or beyond a band's edge. Against 18 measured binding energies HSE06 missed by 0.21 eV on average and by at most 0.74, nearly always binding too strongly. Other functionals' values weren't checked against measurements. Levels in wide-gap oxides and nitrides are probably less sure, since they move with the share of exact exchange. The large cell moved about 95% of r²SCAN's levels and bindings by 0.09 eV or less, though it tends to move a layered host's further. Searching 61 defects again, with three times the random moves, found a lower state in HSE06 for 5 of them, by 0.2 to 0.5 eV, and at 7 of 183 stable charges.", "definitions": "The two parts are nearest neighbours of their kinds of site, and an interstitial lies beside its partner or on an atom beside it. A binding energy is the separate parts' energy less the pair's, so it's positive where they attract. At a fixed charge the parts share it in the cheapest way that their counted states allow, which may leave a hole (h⁺) or an electron (e⁻) to the crystal. At a given Fermi level each has its own stable charge, and electrons come and go at that level. A neutral defect is the lowest of its neutral state and its charged ones with their carriers given to the crystal, at the band's edge or self-trapped. Each charge has the lowest sites, shape and spin that were found for it, so a level may join states on unlike sites. Levels are thermodynamic. Stable charges, structures and unlabelled values are HSE06's. A level at or just beyond an edge is of a localised state, and may lie inside the real gap, above all where HSE06's is too narrow. Another functional's values are for the same charges, from its own valence band, and may lie outside its own gap. They're left out where no such state was obtained in it, or its lowest isn't counted. A state isn't counted if a carrier has over 30% of its weight spread on the far half of the atoms, so shallow, hydrogen-like levels are missing, and such a donor or acceptor shows as charged across the gap. Nor is one in which the host breaks down at an extreme charge, by joining its anions with more holes than the parts bring or by further atoms leaving their sites, though most that have a milder charge's shape do count, as do most pairs with v_O at +2. Such states weren't searched in full. A state's energy is its cell's less the perfect cell's, with its electrons exchanged at the valence band's top and no reservoir for its atoms. Its nearest atoms are in Å from its middle. An atom's moment is the spin in its share of the cell, which can be a neighbour's dangling bond's. A small v is a vacancy.", "notes_with_values_in_HSE06_unless_they_name_another_method": [], "band_gap_eV": {"HSE06": 3.14, "r2SCAN": 2.6}, "binding_energies": {"at_fixed_charge": [{"reaction": "Ge_Si(0) + H_i(+1) → Ge_Si–H_i(+1)", "binding_eV": {"HSE06": 0.04, "r2SCAN": 0.02, "r2SCAN_in_the_large_cell": 0.02}}, {"reaction": "Ge_Si(0) + H_i(-1) → Ge_Si–H_i(-1)", "binding_eV": {"HSE06": -0.03, "r2SCAN": -0.03, "r2SCAN_in_the_large_cell": -0.03}}], "by_fermi_level_in_HSE06": [{"fermi_level": "the valence band's top", "reaction": "Ge_Si(0) + H_i(+1) → Ge_Si–H_i(+1)", "binding_eV": {"HSE06": 0.04}}, {"fermi_level": "mid-gap", "reaction": "Ge_Si(0) + H_i(+1) → Ge_Si–H_i(+1)", "binding_eV": {"HSE06": 0.04}}, {"fermi_level": "the conduction band's bottom", "reaction": "Ge_Si(0) + H_i(-1) → Ge_Si–H_i(-1)", "binding_eV": {"HSE06": -0.03}}], "between_neutral_defects_in_HSE06": {"binding_eV": {"HSE06": -0.02}, "with_their_carriers_in_the_crystal": []}}, "stable_charges_in_HSE06": [1, -1], "charge_transition_levels": [{"transition": "(+1/-1)", "above_valence_band_eV": {"HSE06": 1.81, "r2SCAN": 1.37, "r2SCAN_in_the_large_cell": 1.37}, "below_conduction_band_in_HSE06_eV": 1.33}], "levels_of_metastable_charges_between": [{"transition": "(+1/0)", "above_valence_band_eV": {"HSE06": 2.39, "r2SCAN": 1.91}, "below_conduction_band_in_HSE06_eV": 0.75}, {"transition": "(0/-1)", "above_valence_band_eV": {"HSE06": 1.22, "r2SCAN": 0.83}, "below_conduction_band_in_HSE06_eV": 1.92}], "parts_alone": {"Ge_Si": {"stable_charges_in_HSE06": [0], "charge_transition_levels": []}, "H_i": {"stable_charges_in_HSE06": [1, -1], "charge_transition_levels": [{"transition": "(+1/-1)", "above_valence_band_eV": {"HSE06": 1.77, "r2SCAN": 1.34, "r2SCAN_in_the_large_cell": 1.34}, "below_conduction_band_in_HSE06_eV": 1.37}], "levels_of_metastable_charges_between": [{"transition": "(+1/0)", "above_valence_band_eV": {"HSE06": 2.34, "r2SCAN": 1.88, "r2SCAN_in_the_large_cell": 1.88}, "below_conduction_band_in_HSE06_eV": 0.8}, {"transition": "(0/-1)", "above_valence_band_eV": {"HSE06": 1.2, "r2SCAN": 0.81, "r2SCAN_in_the_large_cell": 0.8}, "below_conduction_band_in_HSE06_eV": 1.94}]}}, "states": [{"method": "HSE06", "charge": 1, "stable_for_fermi_levels_eV": [0.0, 1.81], "net_spin_μB": 0, "structure": "One H lies between the sites, with 1 C at 1.11 Å. One Ge lies on a 4-fold site of Si, with 4 C at 1.93 to 2.03 Å. Those two atoms are 3.12 Å apart.", "energy_eV": {"HSE06": -3673.487}, "of_which_Kumagai_Oba_correction_eV": 0.23, "nearest_atoms": ["H 0.02 1.44 -0.61", "Ge -0.02 -1.44 0.61", "C -0.02 0.49 -0.03", "Si -0.02 0.32 -2.05", "C 1.58 -2.31 -0.05", "C -1.61 -2.31 -0.04", "C -0.02 -1.39 2.56", "Si 1.60 1.29 0.68", "C -0.02 2.14 -2.54", "Si -1.63 1.29 0.67", "C 1.53 3.04 -0.01", "C -1.56 3.04 -0.01", "Si 1.53 3.04 -1.91", "Si -1.57 3.04 -1.91"], "next_state_found": {"method": "HSE06, with r²SCAN's change to the finer mesh in its energy", "higher_by_eV": {"HSE06": 0.02}, "net_spin_μB": 0, "structure": "One H lies between the sites, with 1 C at 1.11 Å. One Ge lies on a 4-fold site of Si, with 4 C at 1.95 to 1.96 Å. Those two atoms are 2.87 Å apart."}}, {"method": "HSE06, with r²SCAN's change to the finer mesh in its energy", "charge": 0, "stable_for_fermi_levels_eV": null, "net_spin_μB": 1, "structure": "One H lies between the sites, with 3 Si at 1.93 to 1.95 Å and 6 C at 2.09 to 2.31 Å. One Ge lies on a 4-fold site of Si, with 4 C at 1.95 to 1.96 Å and 1 H at 2.50 Å. Those two atoms are 2.50 Å apart. Its largest moments, in μB, are 0.48 on H.", "energy_eV": {"HSE06": -3671.092}, "of_which_Kumagai_Oba_correction_eV": 0}, {"method": "HSE06, with r²SCAN's change to the finer mesh in its energy", "charge": -1, "stable_for_fermi_levels_eV": [1.81, 3.14], "net_spin_μB": 0, "structure": "One H lies between the sites, with 3 Si at 1.77 to 1.78 Å. One Ge lies on a 4-fold site of Si, with 4 C at 1.95 to 1.96 Å. Those two atoms are 2.60 Å apart.", "energy_eV": {"HSE06": -3669.874}, "of_which_Kumagai_Oba_correction_eV": 0.105, "nearest_atoms": ["H 0.77 0.44 -0.96", "Ge -0.77 -0.44 0.96", "Si 2.21 1.28 -1.55", "Si 0.78 -1.23 -1.56", "Si -0.68 1.29 -1.56", "C 0.82 -1.38 0.33", "C -0.78 1.40 0.33", "C -0.77 -0.45 2.91", "C -2.36 -1.37 0.29", "C 2.32 1.34 0.35", "C -0.82 -0.47 -2.24", "C 2.36 -0.47 -2.25", "C 0.77 2.28 -2.25", "Si 0.78 2.23 0.95", "Si 2.32 -0.44 0.95"], "next_state_found": {"method": "HSE06, with r²SCAN's change to the finer mesh in its energy", "higher_by_eV": {"HSE06": 0.12}, "net_spin_μB": 0, "structure": "One H lies between the sites, with 3 Si at 1.78 to 1.79 Å and 1 Ge at 1.93 Å. One Ge lies on a 4-fold site of Si, with 1 H at 1.93 Å and 4 C at 1.96 to 1.99 Å. Those two atoms are 1.93 Å apart."}}], "search": {"charges_tried": [-3, -2, -1, 0, 1, 2, 3], "r2SCAN_relaxations_in_the_small_cell": 376, "r2SCAN_relaxations_in_the_main_cell": 29, "HSE06_relaxations": 13}, "host_crystal": {"lattice": "relaxed in r²SCAN", "primitive_cell_Å": ["3.0775 0.0000 0.0000", "-1.5388 2.6652 0.0000", "0.0000 0.0000 10.0765"], "atoms_Å": ["Si 0.0000 0.0000 10.0762", "Si 0.0000 0.0000 5.0380", "Si 0.0000 1.7768 2.5194", "Si 1.5388 0.8884 7.5577", "C 0.0000 0.0000 1.8885", "C 0.0000 0.0000 6.9268", "C 0.0000 1.7768 4.4143", "C 1.5388 0.8884 9.4526"], "static_permittivity_in_r2SCAN_xx_yy_zz": [9.7, 9.7, 10.4], "supercells": {"small": {"atoms": 96, "nearest_image_Å": 10.7}, "main": {"atoms": 160, "nearest_image_Å": 12.3, "matrix": [[0, 4, 0], [2, -1, -1], [-5, -2, 0]], "k_point": [0.188, 0.145, 0.25]}, "large": {"atoms": 320, "nearest_image_Å": 15.9}}}, "run_times": ["search of many r²SCAN relaxations, four at a time, in the small cell, 10 runs (96 to 97 atoms): 466 to 1,016 s each on 16 vCPUs (AMD EPYC).", "r²SCAN relaxation, in the main cell, 30 runs: 28 to 85 s each on 8 vCPUs (AMD EPYC, Intel Xeon).", "HSE06 band edges, in the primitive cell (8 atoms): 8 s on 32 vCPUs (AMD EPYC).", "r²SCAN band edges, in the primitive cell, 2 runs (8 atoms): 6 to 10 s each on 32 vCPUs (AMD EPYC).", "HSE06 relaxation, in the main cell, 14 runs: 5 to 9 s each on one H100.", "r²SCAN single point, in the main cell on 2×2×2 k-points, 18 runs: 25 to 75 s each on 16 vCPUs (AMD EPYC).", "r²SCAN single point, in the main cell, 8 runs: 20 to 40 s each on 8 vCPUs (AMD EPYC).", "r²SCAN relaxation, in the large cell: 31 s on 32 vCPUs (AMD EPYC).", "r²SCAN relaxation, in the large cell, 2 runs: 4 to 5 s each on one H100."]}